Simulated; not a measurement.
{"material": "amorphous Al₆₃Zr₂₇Hf₁₀ oxide", "family": "amorphous high-κ oxides", "design": {"base": "Al", "second": "Zr", "second_percent": 27, "third": "Hf", "third_percent": 10, "fourth": null, "fourth_percent": 0, "nitrogen": 0}, "nominal_atomic_percent": {"Al": 23.46, "Hf": 3.72, "O": 62.76, "Zr": 10.06}, "method": "One cell of this glass, which learned potentials quenched from the melt and DFT then relaxed. One cell's values scatter about the glass's. Springs kept the hot anions from pairing. So fast a quench leaves more disorder than a real glass has, and the composition may really crystallise or unmix. VASP then calculated the cells in r²SCAN+rVV10 at one k-point, without spin. A learned potential proposes how the ions follow a strain or a field, and directions in which it slides are pinned. That can leave one cell's modulus a fifth too high. The moduli are Voigt's averages, an upper bound. Neighbours are counted within 1.32 times the cation's usual distance to its three nearest anions, and their means are over the cations. The mean bond length averages each kind of bond's median. The formation energy is from the elements' crystals and molecules, with no correction. The electrons' responses are plain r²SCAN's. The spectrum is of independent electrons on a finer mesh, with the empty bands raised by HSE06's shift. Tauc's line is fitted where α is 30,000 to 200,000 per cm, and no gap is given where it ends well below the cells' lowest transitions. The index is at 633 nm, from ε∞ in a finite field, with that spectrum's dispersion.", "check_against_measurements": {"summary": "Against measurements on dense films and bulk glasses of oxides and oxynitrides, this method's mean error, and its root-mean-square error in a change, were: density 1% low and 5% (45 cases); Young's modulus 18% low and 21% (29 cases); index 1% high and 3% (34 cases); dielectric constant κ 3% low and 37% (76 cases); Tauc gap 13% low and 23% (31 cases, and 1 with no value). Over amorphous materials of all sorts, they were 1% high and 2% for 50 bond lengths, and 1% high and 13% for 53 coordination numbers. No formation energy or thermal conductivity was compared.", "properties": {"density": {"bar": "met", "least_change_taken_as_resolved": "12%"}, "Young's modulus": {"bar": "missed, with an error in a change of 21% (23% among films), against a bar of 11% and 64% for predicting no change", "least_change_taken_as_resolved": "26%"}, "refractive index": {"bar": "missed, with an error in a change of 4.1% among films, against a bar of 3.5% and 19% for predicting no change", "least_change_taken_as_resolved": "7%"}, "dielectric constant κ": {"bar": "missed, with an error in a change of 37% (45% among films), against a bar of 15% and 90% for predicting no change", "least_change_taken_as_resolved": "57%"}, "Tauc gap": {"bar": "missed, with an error in a change of 23%, against a bar of 9% and 39% for predicting no change", "least_change_taken_as_resolved": "26%"}, "mean bond length": {"bar": "missed, with an error in a change of 2.7% among films, against a bar of 2% and 22% for predicting no change", "least_change_taken_as_resolved": "4%"}, "mean coordination number": {"bar": "missed, with an error in a change of 13% (15% among films), against a bar of 10% and 69% for predicting no change", "least_change_taken_as_resolved": "17%"}}}, "atoms_in_the_cell": {"Al": 24, "Hf": 4, "O": 64, "Zr": 10}, "density_g_per_cm3": 4.92, "youngs_modulus_gpa": 165.606, "mean_coordination": 5.579, "mean_bond_length_angstrom": 1.968, "formation_energy_ev_per_atom": -3.4, "static_dielectric_constant": 15.088, "refractive_index": 1.924, "tauc_gap_ev": 5.724, "bulk_modulus_gpa": 133.063, "shear_modulus_gpa": 64.06, "electronic_dielectric_constant": 3.616, "hse06_gap_between_levels_at_gamma_ev": 5.289, "failures": [], "structure_from_the_learned_potential": {"cubic_cell_side_angstrom": 10.38, "positions_angstrom": {"Al": [[9.293, 4.245, 6.657], [9.362, 0.892, 9.913], [8.733, 8.199, 9.515], [4.757, 1.492, 0.123], [7.074, 2.966, 9.297], [0.344, 1.968, 7.45], [1.983, 7.421, 4.973], [0.365, 9.504, 1.327], [10.254, 1.602, 2.124], [7.842, 3.095, 3.6], [2.39, 2.669, 2.648], [0.409, 3.039, 4.898], [2.945, 0.02, 2.366], [9.482, 7.056, 7.201], [5.06, 7.511, 3.891], [6.601, 0.055, 8.533], [6.26, 3.665, 6.26], [7.356, 5.853, 9.659], [0.054, 5.855, 3.644], [3.811, 7.866, 8.58], [8.619, 0.759, 6.56], [0.442, 0.098, 4.37], [4.382, 8.986, 6.177], [7.191, 0.934, 1.95]], "Hf": [[5.861, 8.569, 0.82], [2.932, 6.951, 1.613], [0.01, 5.098, 0.208], [3.943, 1.896, 7.473]], "O": [[9.563, 2.476, 3.578], [8.148, 4.277, 9.783], [5.884, 3.035, 7.913], [10.1, 8.26, 8.326], [9.319, 9.971, 5.391], [7.264, 4.655, 2.923], [1.284, 6.521, 0.57], [5.339, 5.191, 5.825], [1.488, 9.21, 5.024], [8.883, 6.677, 0.195], [7.686, 1.302, 9.242], [7.944, 6.943, 8.343], [3.239, 1.32, 1.119], [7.435, 8.461, 2.077], [5.843, 9.031, 4.961], [1.604, 1.085, 3.095], [1.988, 1.319, 8.017], [3.68, 2.635, 9.476], [2.431, 5.712, 5.59], [6.419, 6.285, 0.838], [4.221, 0.42, 3.461], [4.526, 8.232, 2.353], [6.745, 6.957, 4.031], [6.489, 2.4, 2.618], [7.63, 4.798, 6.664], [1.628, 6.672, 3.358], [9.984, 5.455, 7.833], [0.713, 1.362, 5.625], [9.864, 4.712, 4.928], [3.706, 7.838, 5.026], [7.047, 8.997, 9.511], [5.85, 0.262, 0.985], [9.785, 5.164, 2.136], [4.007, 3.351, 2.865], [3.881, 5.243, 0.717], [1.577, 4.313, 9.436], [3.114, 6.281, 8.458], [4.665, 2.689, 5.588], [0.75, 3.569, 6.684], [2.791, 8.896, 7.568], [4.262, 0.329, 6.242], [5.86, 5.648, 8.666], [7.097, 2.619, 5.104], [8.256, 7.58, 6.031], [9.988, 10.109, 2.816], [8.697, 1.502, 1.197], [1.881, 3.55, 4.102], [9.441, 9.443, 0.135], [9.356, 7.293, 3.566], [1.058, 3.113, 1.47], [2.029, 8.986, 1.729], [7.309, 0.248, 3.584], [9.863, 0.345, 7.868], [6.988, 0.251, 6.832], [9.017, 2.474, 6.784], [0.733, 7.265, 6.34], [3.293, 3.92, 7.331], [4.967, 0.62, 8.908], [10.235, 2.379, 9.225], [5.768, 3.108, 0.197], [4.369, 5.842, 3.269], [4.08, 8.034, 10.285], [5.195, 8.039, 7.457], [0.652, 0.747, 0.594]], "Zr": [[0.925, 9.376, 7.053], [1.737, 2.281, 10.016], [3.716, 4.438, 4.772], [6.587, 6.612, 6.708], [5.459, 4.328, 1.916], [4.196, 4.649, 9.13], [7.935, 8.758, 4.247], [5.624, 0.906, 4.683], [8.019, 6.431, 2.256], [1.663, 5.289, 7.405]]}}, "structure_relaxed_by_dft": {"cubic_cell_side_angstrom": 10.363, "positions_angstrom": {"Al": [[9.278, 4.24, 6.652], [9.344, 0.892, 9.89], [8.716, 8.195, 9.489], [4.748, 1.485, 0.127], [7.068, 2.964, 9.282], [0.342, 1.972, 7.453], [1.978, 7.398, 4.96], [0.353, 9.479, 1.318], [10.242, 1.603, 2.12], [7.837, 3.093, 3.599], [2.402, 2.633, 2.647], [0.413, 3.024, 4.906], [2.958, 10.352, 2.368], [9.467, 7.052, 7.182], [5.053, 7.505, 3.883], [6.579, 0.044, 8.51], [6.243, 3.666, 6.253], [7.343, 5.855, 9.642], [0.054, 5.828, 3.621], [3.795, 7.866, 8.571], [8.604, 0.756, 6.545], [0.456, 0.094, 4.347], [4.363, 8.968, 6.169], [7.181, 0.932, 1.956]], "Hf": [[5.849, 8.554, 0.825], [2.924, 6.928, 1.597], [10.35, 5.084, 0.178], [3.93, 1.891, 7.465]], "O": [[9.552, 2.461, 3.587], [8.139, 4.278, 9.77], [5.873, 3.03, 7.903], [10.077, 8.267, 8.3], [9.325, 9.946, 5.392], [7.266, 4.65, 2.92], [1.274, 6.506, 0.556], [5.332, 5.191, 5.811], [1.494, 9.18, 4.993], [8.862, 6.677, 0.185], [7.665, 1.295, 9.218], [7.933, 6.938, 8.32], [3.236, 1.31, 1.131], [7.421, 8.477, 2.078], [5.831, 8.998, 4.957], [1.603, 1.059, 3.094], [1.979, 1.315, 8.016], [3.677, 2.624, 9.467], [2.419, 5.696, 5.579], [6.406, 6.291, 0.835], [4.221, 0.422, 3.463], [4.503, 8.234, 2.354], [6.742, 6.946, 3.988], [6.48, 2.405, 2.612], [7.617, 4.79, 6.662], [1.631, 6.636, 3.342], [9.966, 5.451, 7.837], [0.727, 1.34, 5.629], [9.848, 4.703, 4.919], [3.699, 7.81, 5.024], [7.025, 8.975, 9.49], [5.843, 0.269, 0.985], [9.763, 5.15, 2.112], [4.003, 3.341, 2.855], [3.876, 5.231, 0.717], [1.584, 4.307, 9.43], [3.116, 6.275, 8.442], [4.655, 2.693, 5.586], [0.749, 3.562, 6.683], [2.785, 8.883, 7.54], [4.254, 0.329, 6.238], [5.851, 5.646, 8.652], [7.079, 2.618, 5.097], [8.243, 7.563, 6.009], [9.963, 10.091, 2.808], [8.682, 1.506, 1.195], [1.885, 3.518, 4.103], [9.41, 9.435, 0.131], [9.36, 7.285, 3.545], [1.055, 3.09, 1.487], [2.016, 8.966, 1.718], [7.306, 0.264, 3.594], [9.833, 0.357, 7.872], [6.973, 0.247, 6.81], [9.006, 2.468, 6.759], [0.729, 7.257, 6.327], [3.287, 3.915, 7.329], [4.951, 0.611, 8.896], [10.209, 2.398, 9.219], [5.763, 3.101, 0.193], [4.376, 5.834, 3.26], [4.063, 8.035, 10.275], [5.188, 8.041, 7.461], [0.649, 0.742, 0.583]], "Zr": [[0.915, 9.385, 7.022], [1.735, 2.282, 10.008], [3.711, 4.434, 4.752], [6.567, 6.612, 6.703], [5.462, 4.317, 1.919], [4.189, 4.638, 9.12], [7.932, 8.747, 4.235], [5.619, 0.909, 4.692], [8.004, 6.432, 2.255], [1.663, 5.29, 7.398]]}}, "run_times": ["melt and quench on the learned potential PET-MAD-S 1.6, 6 runs (102 atoms): 4,970 to 5,085 s each on 4 vCPUs (AMD EPYC).", "r²SCAN+rVV10 relaxation in VASP, 6 runs (102 atoms): 208 to 537 s each on 16 vCPUs (AMD EPYC, Intel Xeon).", "r²SCAN response to a field in VASP, 4 runs (102 atoms): 674 to 1,593 s each on 16 vCPUs (AMD EPYC, Intel Xeon).", "r²SCAN+rVV10 force constants in VASP, 4 runs (102 atoms): 389 to 716 s each on 16 vCPUs (AMD EPYC, Intel Xeon).", "r²SCAN+rVV10 elastic constants in VASP, 6 runs (102 atoms): 597 to 833 s each on 16 vCPUs (AMD EPYC, Intel Xeon).", "HSE06 levels in VASP, 4 runs (102 atoms): 130 to 137 s each on 16 vCPUs (Intel Xeon).", "r²SCAN optical spectrum in VASP, 4 runs (102 atoms): 390 to 504 s each on 16 vCPUs (AMD EPYC, Intel Xeon)."]}